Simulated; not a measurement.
{"formula": "K3Er2YSe6", "space_group": "C2/m", "property": "band gap", "method": {"name": "HSE06, without phonons or spin–orbit coupling", "program": "our DFT code", "known_error": "In our tests on six semiconductors with 4f electrons in the core, HSE06's gap was narrower than the measured one, mostly an edge of absorption, by 0.35 eV on average and by up to 0.6."}, "notes": ["HSE06's band edges were sought on its k-mesh, at points where the ground state's bands lie at or near their edges, and where its own levels pointed to a narrower gap. So a place that symmetry doesn't fix is usually taken from those bands, and is only rough.", "Real 4f levels can lie within the gap, and absorb light below it.", "Coordinates of k are in the reciprocal axes of the conventional cell.", "The remaining notes are on the crystal's structure and ground state.", "Er is calculated as trivalent, with its 4f electrons held in the core, so their moment and levels are left out. Its PAW file is pslibrary's, regenerated with an added f projector that was set by agreement with VASP."], "values": {"band_gap_eV": 2.75, "gap_type": "indirect", "valence_top_at": "Γ", "conduction_bottom_at": "zone-boundary point k = (0, 1, 0)", "least_direct_gap_eV": 3.31, "least_direct_gap_at": "near k = (0, 0.85, 0)"}, "structure": {"cell": {"a": 7.181, "b": 12.438, "c": 7.92, "beta": 107.6}, "sites": [["K", "2a", 0, 0, 0], ["K", "4g", 0, 0.3339, 0], ["Er", "4h", 0, 0.1668, 0.5], ["Y", "2d", 0, 0.5, 0.5], ["Se", "4i", 0.2327, 0, 0.7063], ["Se", "8j", 0.2369, 0.332, 0.7066]], "relaxed_in": "r²SCAN+rVV10", "starting_structure": "a calculated one from the Alexandria database"}, "ground_state": {"method": "r²SCAN+rVV10", "program": "our DFT code", "energy_above_hull_meV_per_atom": 0, "band_gap_eV": 2.28, "magnetic_order_without_4f_moments": "none"}, "run_times": {"this_property": ["Our DFT code, HSE06 single point with band energies (12 atoms, 30 k-points, bands at 6 k-points): 4.7 min on 16 vCPUs (Intel Xeon)."]}}